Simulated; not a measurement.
{"series": "XPS shifts: perfect cells of amorphous In–Ga–Zn oxide (In:Ga:Zn = 5:1:3)", "what_changes": "the cell, or the atom", "about": "These values are gathered from the members' own records, and the series may have further members that aren't given here. A pair of members is compared in the methods that have both. The methods disagree on it if two put it in opposite orders, each by more than any stated margin, and it's otherwise too close to tell if one is within that margin. Signs are counted likewise. A percentage is null where the mean size is within the margin. Agreement between methods doesn't show that they're right.", "quantities": [{"quantity": "the binding energy of O 1s less In 3d's, less the same in crystalline In₂O₃, in eV", "methods_and_checks": ["Plane-wave PAW DFT in VASP 6.6.1, with the potentials In_d, Ga_d_GW, Zn, O and H, at 450 eV, in a periodic amorphous cell of about 72 metal atoms, made self-consistent at the one k-point (¼, ¼, ¼). Each run begins with a rough one in PBEsol, which in a charged cell gives a BRMIX warning, as it starts from neutral atoms. Every run is a single point at a structure that r²SCAN relaxed in our DFT code, in a cell that a learned potential had quenched. r²SCAN and LAK are meta-GGAs, and HSE06 is a screened hybrid. A shift is a core electron's binding energy, as XPS sees it, less its element's mean in the perfect cell. An initial-state shift has no hole, and is that of the depth of r²SCAN's 1s level, for the metals too. A shift with the hole comes from the cost in total energy of taking an electron from one atom's O 1s, In 3d, Ga 2p or Zn 2p shell and out of the cell, while the valence electrons relax, without spin, and the atoms and the other core electrons are held. That cost less the 1s level's depth is set against its mean over eight O, or two atoms of that metal, drawn at random from the perfect cell, and the difference is added to the initial-state shift. So a cell's drawn atoms of one element have the same mean shift in every method, and the methods' agreement on the metals is partly by construction. The crystals were relaxed in r²SCAN in VASP, and then run likewise. In, Ga and Zn count as bonded to O within 2.65, 2.35 and 2.5 Å, and to H within 2.45, 2.2 and 2.25, and H to O within 1.3. An initial-state shift can have the wrong sign beside a defect: in our first 450 or so defects, r²SCAN's hole added 0.4 to 1.0 eV at a hydroxyl, and took 0.3 to 1.0 eV from a metal with trapped electrons, 0.2 ± 0.1 from a hydride's metal and 0.1 ± 0.2 from an O beside a vacancy. Beside a charged defect that was alone, with no free carriers, the shifts would be roughly 0.2 eV higher for each positive charge and lower for each negative one, which can be 100% of them, and that isn't added. The few drawn atoms leave the zero of the shifts with a hole unsure by about 0.04 eV, or 8% of a shift of 0.5 eV. In five defects' cells, a cutoff of 600 eV or four k-points moved r²SCAN's shifts by at most 0.01 eV, or 2% of their mean size. Between gases, such shifts were within about 5% of those of PySCF with all electrons, though each metal had only two or three gases. No larger cell was tried, and no second code has repeated a film. Against hydroxyls' measured O 1s shifts in eight crystalline hydroxides and oxyhydroxides, r²SCAN's were 14% (0.16 eV) off on average, mostly too small, which passes our bar of 25%. LAK's and HSE06's were 12% off. In amorphous InGaZnO₄, ZnGa₂O₄ and ZnAl₂O₄, seven separations of O 1s from a metal's line, less the same in that metal's own oxide, were 92% (0.23 eV) off in r²SCAN, which misses that bar, though the sources themselves scatter by 0.1 to 0.3 eV. The shifts of metal–metal bonds in GaSe and InSe had the right sign and were 33% too small, but are too few for a test. No shift at a vacancy or a hydride was checked."], "members": [{"member": "cell 1", "r²SCAN": -0.05, "LAK": -0.05, "HSE06": -0.09}, {"member": "cell 2", "r²SCAN": 0.01, "LAK": 0.02, "HSE06": -0.03}, {"member": "cell 3", "r²SCAN": -0.01, "LAK": -0.01, "HSE06": -0.03}, {"member": "cell 4", "r²SCAN": 0.1, "LAK": 0.08, "HSE06": 0.06}, {"member": "cell 5", "r²SCAN": 0.03, "LAK": 0.01, "HSE06": 0.02}, {"member": "cell 6", "r²SCAN": -0.03, "LAK": -0.04, "HSE06": -0.06}], "agreement": {"margin": 0.05, "all methods": {"on_each_member's_sign": {"agree": 1, "disagree": 0, "too_close_to_tell": 5}, "on_each_pair's_order": {"agree": 6, "disagree": 0, "too_close_to_tell": 9}}, "LAK against r²SCAN": {"on_each_member's_sign": {"agree": 1, "disagree": 0, "too_close_to_tell": 5}, "on_each_pair's_order": {"agree": 7, "disagree": 0, "too_close_to_tell": 8}, "mean_difference": -0.00667, "mean_absolute_difference_as_percent_of_the_mean_size": null, "mean_absolute_difference_in_changes_between_members_as_percent_of_their_mean_size": 23.2}, "HSE06 against r²SCAN": {"on_each_member's_sign": {"agree": 1, "disagree": 0, "too_close_to_tell": 5}, "on_each_pair's_order": {"agree": 7, "disagree": 0, "too_close_to_tell": 8}, "mean_difference": -0.03, "mean_absolute_difference_as_percent_of_the_mean_size": null, "mean_absolute_difference_in_changes_between_members_as_percent_of_their_mean_size": 23.2}}}, {"quantity": "the binding energy of O 1s less Ga 2p's, less the same in crystalline β-Ga₂O₃, in eV", "methods_and_checks": ["Plane-wave PAW DFT in VASP 6.6.1, with the potentials In_d, Ga_d_GW, Zn, O and H, at 450 eV, in a periodic amorphous cell of about 72 metal atoms, made self-consistent at the one k-point (¼, ¼, ¼). Each run begins with a rough one in PBEsol, which in a charged cell gives a BRMIX warning, as it starts from neutral atoms. Every run is a single point at a structure that r²SCAN relaxed in our DFT code, in a cell that a learned potential had quenched. r²SCAN and LAK are meta-GGAs, and HSE06 is a screened hybrid. A shift is a core electron's binding energy, as XPS sees it, less its element's mean in the perfect cell. An initial-state shift has no hole, and is that of the depth of r²SCAN's 1s level, for the metals too. A shift with the hole comes from the cost in total energy of taking an electron from one atom's O 1s, In 3d, Ga 2p or Zn 2p shell and out of the cell, while the valence electrons relax, without spin, and the atoms and the other core electrons are held. That cost less the 1s level's depth is set against its mean over eight O, or two atoms of that metal, drawn at random from the perfect cell, and the difference is added to the initial-state shift. So a cell's drawn atoms of one element have the same mean shift in every method, and the methods' agreement on the metals is partly by construction. The crystals were relaxed in r²SCAN in VASP, and then run likewise. In, Ga and Zn count as bonded to O within 2.65, 2.35 and 2.5 Å, and to H within 2.45, 2.2 and 2.25, and H to O within 1.3. An initial-state shift can have the wrong sign beside a defect: in our first 450 or so defects, r²SCAN's hole added 0.4 to 1.0 eV at a hydroxyl, and took 0.3 to 1.0 eV from a metal with trapped electrons, 0.2 ± 0.1 from a hydride's metal and 0.1 ± 0.2 from an O beside a vacancy. Beside a charged defect that was alone, with no free carriers, the shifts would be roughly 0.2 eV higher for each positive charge and lower for each negative one, which can be 100% of them, and that isn't added. The few drawn atoms leave the zero of the shifts with a hole unsure by about 0.04 eV, or 8% of a shift of 0.5 eV. In five defects' cells, a cutoff of 600 eV or four k-points moved r²SCAN's shifts by at most 0.01 eV, or 2% of their mean size. Between gases, such shifts were within about 5% of those of PySCF with all electrons, though each metal had only two or three gases. No larger cell was tried, and no second code has repeated a film. Against hydroxyls' measured O 1s shifts in eight crystalline hydroxides and oxyhydroxides, r²SCAN's were 14% (0.16 eV) off on average, mostly too small, which passes our bar of 25%. LAK's and HSE06's were 12% off. In amorphous InGaZnO₄, ZnGa₂O₄ and ZnAl₂O₄, seven separations of O 1s from a metal's line, less the same in that metal's own oxide, were 92% (0.23 eV) off in r²SCAN, which misses that bar, though the sources themselves scatter by 0.1 to 0.3 eV. The shifts of metal–metal bonds in GaSe and InSe had the right sign and were 33% too small, but are too few for a test. No shift at a vacancy or a hydride was checked."], "members": [{"member": "cell 1", "r²SCAN": -0.59, "LAK": -0.57, "HSE06": -0.62}, {"member": "cell 2", "r²SCAN": -0.42, "LAK": -0.39, "HSE06": -0.42}, {"member": "cell 3", "r²SCAN": -0.25, "LAK": -0.25, "HSE06": -0.25}, {"member": "cell 4", "r²SCAN": -0.4, "LAK": -0.42, "HSE06": -0.4}, {"member": "cell 5", "r²SCAN": -0.32, "LAK": -0.29, "HSE06": -0.31}, {"member": "cell 6", "r²SCAN": -0.34, "LAK": -0.37, "HSE06": -0.32}], "agreement": {"margin": 0.05, "all methods": {"on_each_member's_sign": {"agree": 6, "disagree": 0}, "on_each_pair's_order": {"agree": 10, "disagree": 0, "too_close_to_tell": 5}}, "LAK against r²SCAN": {"on_each_member's_sign": {"agree": 6, "disagree": 0}, "on_each_pair's_order": {"agree": 10, "disagree": 0, "too_close_to_tell": 5}, "mean_difference": 0.005, "mean_absolute_difference_as_percent_of_the_mean_size": 5.6, "mean_absolute_difference_in_changes_between_members_as_percent_of_their_mean_size": 22.8}, "HSE06 against r²SCAN": {"on_each_member's_sign": {"agree": 6, "disagree": 0}, "on_each_pair's_order": {"agree": 13, "disagree": 0, "too_close_to_tell": 2}, "mean_difference": 0.0, "mean_absolute_difference_as_percent_of_the_mean_size": 2.6, "mean_absolute_difference_in_changes_between_members_as_percent_of_their_mean_size": 13.6}}}, {"quantity": "the binding energy of O 1s less Zn 2p's, less the same in crystalline ZnO, in eV", "methods_and_checks": ["Plane-wave PAW DFT in VASP 6.6.1, with the potentials In_d, Ga_d_GW, Zn, O and H, at 450 eV, in a periodic amorphous cell of about 72 metal atoms, made self-consistent at the one k-point (¼, ¼, ¼). Each run begins with a rough one in PBEsol, which in a charged cell gives a BRMIX warning, as it starts from neutral atoms. Every run is a single point at a structure that r²SCAN relaxed in our DFT code, in a cell that a learned potential had quenched. r²SCAN and LAK are meta-GGAs, and HSE06 is a screened hybrid. A shift is a core electron's binding energy, as XPS sees it, less its element's mean in the perfect cell. An initial-state shift has no hole, and is that of the depth of r²SCAN's 1s level, for the metals too. A shift with the hole comes from the cost in total energy of taking an electron from one atom's O 1s, In 3d, Ga 2p or Zn 2p shell and out of the cell, while the valence electrons relax, without spin, and the atoms and the other core electrons are held. That cost less the 1s level's depth is set against its mean over eight O, or two atoms of that metal, drawn at random from the perfect cell, and the difference is added to the initial-state shift. So a cell's drawn atoms of one element have the same mean shift in every method, and the methods' agreement on the metals is partly by construction. The crystals were relaxed in r²SCAN in VASP, and then run likewise. In, Ga and Zn count as bonded to O within 2.65, 2.35 and 2.5 Å, and to H within 2.45, 2.2 and 2.25, and H to O within 1.3. An initial-state shift can have the wrong sign beside a defect: in our first 450 or so defects, r²SCAN's hole added 0.4 to 1.0 eV at a hydroxyl, and took 0.3 to 1.0 eV from a metal with trapped electrons, 0.2 ± 0.1 from a hydride's metal and 0.1 ± 0.2 from an O beside a vacancy. Beside a charged defect that was alone, with no free carriers, the shifts would be roughly 0.2 eV higher for each positive charge and lower for each negative one, which can be 100% of them, and that isn't added. The few drawn atoms leave the zero of the shifts with a hole unsure by about 0.04 eV, or 8% of a shift of 0.5 eV. In five defects' cells, a cutoff of 600 eV or four k-points moved r²SCAN's shifts by at most 0.01 eV, or 2% of their mean size. Between gases, such shifts were within about 5% of those of PySCF with all electrons, though each metal had only two or three gases. No larger cell was tried, and no second code has repeated a film. Against hydroxyls' measured O 1s shifts in eight crystalline hydroxides and oxyhydroxides, r²SCAN's were 14% (0.16 eV) off on average, mostly too small, which passes our bar of 25%. LAK's and HSE06's were 12% off. In amorphous InGaZnO₄, ZnGa₂O₄ and ZnAl₂O₄, seven separations of O 1s from a metal's line, less the same in that metal's own oxide, were 92% (0.23 eV) off in r²SCAN, which misses that bar, though the sources themselves scatter by 0.1 to 0.3 eV. The shifts of metal–metal bonds in GaSe and InSe had the right sign and were 33% too small, but are too few for a test. No shift at a vacancy or a hydride was checked."], "members": [{"member": "cell 1", "r²SCAN": -0.55, "LAK": -0.52, "HSE06": -0.51}, {"member": "cell 2", "r²SCAN": -0.59, "LAK": -0.58, "HSE06": -0.55}, {"member": "cell 3", "r²SCAN": -0.39, "LAK": -0.37, "HSE06": -0.35}, {"member": "cell 4", "r²SCAN": -0.51, "LAK": -0.5, "HSE06": -0.5}, {"member": "cell 5", "r²SCAN": -0.4, "LAK": -0.37, "HSE06": -0.35}, {"member": "cell 6", "r²SCAN": -0.41, "LAK": -0.4, "HSE06": -0.35}], "agreement": {"margin": 0.05, "all methods": {"on_each_member's_sign": {"agree": 6, "disagree": 0}, "on_each_pair's_order": {"agree": 9, "disagree": 0, "too_close_to_tell": 6}}, "LAK against r²SCAN": {"on_each_member's_sign": {"agree": 6, "disagree": 0}, "on_each_pair's_order": {"agree": 10, "disagree": 0, "too_close_to_tell": 5}, "mean_difference": 0.0183, "mean_absolute_difference_as_percent_of_the_mean_size": 3.9, "mean_absolute_difference_in_changes_between_members_as_percent_of_their_mean_size": 11.0}, "HSE06 against r²SCAN": {"on_each_member's_sign": {"agree": 6, "disagree": 0}, "on_each_pair's_order": {"agree": 9, "disagree": 0, "too_close_to_tell": 6}, "mean_difference": 0.04, "mean_absolute_difference_as_percent_of_the_mean_size": 8.4, "mean_absolute_difference_in_changes_between_members_as_percent_of_their_mean_size": 18.1}}}, {"quantity": "the Ga 2p shift of an atom drawn at random, with the hole, in eV", "methods_and_checks": ["Plane-wave PAW DFT in VASP 6.6.1, with the potentials In_d, Ga_d_GW, Zn, O and H, at 450 eV, in a periodic amorphous cell of about 72 metal atoms, made self-consistent at the one k-point (¼, ¼, ¼). Each run begins with a rough one in PBEsol, which in a charged cell gives a BRMIX warning, as it starts from neutral atoms. Every run is a single point at a structure that r²SCAN relaxed in our DFT code, in a cell that a learned potential had quenched. r²SCAN and LAK are meta-GGAs, and HSE06 is a screened hybrid. A shift is a core electron's binding energy, as XPS sees it, less its element's mean in the perfect cell. An initial-state shift has no hole, and is that of the depth of r²SCAN's 1s level, for the metals too. A shift with the hole comes from the cost in total energy of taking an electron from one atom's O 1s, In 3d, Ga 2p or Zn 2p shell and out of the cell, while the valence electrons relax, without spin, and the atoms and the other core electrons are held. That cost less the 1s level's depth is set against its mean over eight O, or two atoms of that metal, drawn at random from the perfect cell, and the difference is added to the initial-state shift. So a cell's drawn atoms of one element have the same mean shift in every method, and the methods' agreement on the metals is partly by construction. The crystals were relaxed in r²SCAN in VASP, and then run likewise. In, Ga and Zn count as bonded to O within 2.65, 2.35 and 2.5 Å, and to H within 2.45, 2.2 and 2.25, and H to O within 1.3. An initial-state shift can have the wrong sign beside a defect: in our first 450 or so defects, r²SCAN's hole added 0.4 to 1.0 eV at a hydroxyl, and took 0.3 to 1.0 eV from a metal with trapped electrons, 0.2 ± 0.1 from a hydride's metal and 0.1 ± 0.2 from an O beside a vacancy. Beside a charged defect that was alone, with no free carriers, the shifts would be roughly 0.2 eV higher for each positive charge and lower for each negative one, which can be 100% of them, and that isn't added. The few drawn atoms leave the zero of the shifts with a hole unsure by about 0.04 eV, or 8% of a shift of 0.5 eV. In five defects' cells, a cutoff of 600 eV or four k-points moved r²SCAN's shifts by at most 0.01 eV, or 2% of their mean size. Between gases, such shifts were within about 5% of those of PySCF with all electrons, though each metal had only two or three gases. No larger cell was tried, and no second code has repeated a film. Against hydroxyls' measured O 1s shifts in eight crystalline hydroxides and oxyhydroxides, r²SCAN's were 14% (0.16 eV) off on average, mostly too small, which passes our bar of 25%. LAK's and HSE06's were 12% off. In amorphous InGaZnO₄, ZnGa₂O₄ and ZnAl₂O₄, seven separations of O 1s from a metal's line, less the same in that metal's own oxide, were 92% (0.23 eV) off in r²SCAN, which misses that bar, though the sources themselves scatter by 0.1 to 0.3 eV. The shifts of metal–metal bonds in GaSe and InSe had the right sign and were 33% too small, but are too few for a test. No shift at a vacancy or a hydride was checked."], "members": [{"member": "cell 1, Ga 40 (4 O)", "r²SCAN": 0.34, "LAK": 0.33, "HSE06": 0.35}, {"member": "cell 1, Ga 41 (4 O)", "r²SCAN": 0.17, "LAK": 0.17, "HSE06": 0.16}, {"member": "cell 2, Ga 40 (4 O)", "r²SCAN": -0.52, "LAK": -0.53, "HSE06": -0.53}, {"member": "cell 2, Ga 41 (4 O)", "r²SCAN": -0.02, "LAK": 0.0, "HSE06": -0.01}, {"member": "cell 3, Ga 41 (5 O)", "r²SCAN": 0.21, "LAK": 0.23, "HSE06": 0.22}, {"member": "cell 3, Ga 42 (4 O)", "r²SCAN": -0.25, "LAK": -0.28, "HSE06": -0.26}, {"member": "cell 4, Ga 46 (4 O)", "r²SCAN": -0.09, "LAK": -0.11, "HSE06": -0.08}, {"member": "cell 4, Ga 47 (6 O)", "r²SCAN": -0.19, "LAK": -0.17, "HSE06": -0.2}, {"member": "cell 5, Ga 46 (4 O)", "r²SCAN": 0.12, "LAK": 0.14, "HSE06": 0.14}, {"member": "cell 5, Ga 47 (4 O)", "r²SCAN": -0.4, "LAK": -0.42, "HSE06": -0.41}, {"member": "cell 6, Ga 42 (5 O)", "r²SCAN": -0.11, "LAK": -0.13, "HSE06": -0.12}, {"member": "cell 6, Ga 43 (6 O)", "r²SCAN": -0.18, "LAK": -0.17, "HSE06": -0.18}], "agreement": {"margin": 0.05, "all methods": {"on_each_member's_sign": {"agree": 11, "disagree": 0, "too_close_to_tell": 1}, "on_each_pair's_order": {"agree": 60, "disagree": 0, "too_close_to_tell": 6}}, "LAK against r²SCAN": {"on_each_member's_sign": {"agree": 11, "disagree": 0, "too_close_to_tell": 1}, "on_each_pair's_order": {"agree": 60, "disagree": 0, "too_close_to_tell": 6}, "mean_difference": -0.00167, "mean_absolute_difference_as_percent_of_the_mean_size": 7.7, "mean_absolute_difference_in_changes_between_members_as_percent_of_their_mean_size": 7.3}, "HSE06 against r²SCAN": {"on_each_member's_sign": {"agree": 11, "disagree": 0, "too_close_to_tell": 1}, "on_each_pair's_order": {"agree": 62, "disagree": 0, "too_close_to_tell": 4}, "mean_difference": 0.0, "mean_absolute_difference_as_percent_of_the_mean_size": 4.6, "mean_absolute_difference_in_changes_between_members_as_percent_of_their_mean_size": 4.1}}}, {"quantity": "the In 3d shift of an atom drawn at random, with the hole, in eV", "methods_and_checks": ["Plane-wave PAW DFT in VASP 6.6.1, with the potentials In_d, Ga_d_GW, Zn, O and H, at 450 eV, in a periodic amorphous cell of about 72 metal atoms, made self-consistent at the one k-point (¼, ¼, ¼). Each run begins with a rough one in PBEsol, which in a charged cell gives a BRMIX warning, as it starts from neutral atoms. Every run is a single point at a structure that r²SCAN relaxed in our DFT code, in a cell that a learned potential had quenched. r²SCAN and LAK are meta-GGAs, and HSE06 is a screened hybrid. A shift is a core electron's binding energy, as XPS sees it, less its element's mean in the perfect cell. An initial-state shift has no hole, and is that of the depth of r²SCAN's 1s level, for the metals too. A shift with the hole comes from the cost in total energy of taking an electron from one atom's O 1s, In 3d, Ga 2p or Zn 2p shell and out of the cell, while the valence electrons relax, without spin, and the atoms and the other core electrons are held. That cost less the 1s level's depth is set against its mean over eight O, or two atoms of that metal, drawn at random from the perfect cell, and the difference is added to the initial-state shift. So a cell's drawn atoms of one element have the same mean shift in every method, and the methods' agreement on the metals is partly by construction. The crystals were relaxed in r²SCAN in VASP, and then run likewise. In, Ga and Zn count as bonded to O within 2.65, 2.35 and 2.5 Å, and to H within 2.45, 2.2 and 2.25, and H to O within 1.3. An initial-state shift can have the wrong sign beside a defect: in our first 450 or so defects, r²SCAN's hole added 0.4 to 1.0 eV at a hydroxyl, and took 0.3 to 1.0 eV from a metal with trapped electrons, 0.2 ± 0.1 from a hydride's metal and 0.1 ± 0.2 from an O beside a vacancy. Beside a charged defect that was alone, with no free carriers, the shifts would be roughly 0.2 eV higher for each positive charge and lower for each negative one, which can be 100% of them, and that isn't added. The few drawn atoms leave the zero of the shifts with a hole unsure by about 0.04 eV, or 8% of a shift of 0.5 eV. In five defects' cells, a cutoff of 600 eV or four k-points moved r²SCAN's shifts by at most 0.01 eV, or 2% of their mean size. Between gases, such shifts were within about 5% of those of PySCF with all electrons, though each metal had only two or three gases. No larger cell was tried, and no second code has repeated a film. Against hydroxyls' measured O 1s shifts in eight crystalline hydroxides and oxyhydroxides, r²SCAN's were 14% (0.16 eV) off on average, mostly too small, which passes our bar of 25%. LAK's and HSE06's were 12% off. In amorphous InGaZnO₄, ZnGa₂O₄ and ZnAl₂O₄, seven separations of O 1s from a metal's line, less the same in that metal's own oxide, were 92% (0.23 eV) off in r²SCAN, which misses that bar, though the sources themselves scatter by 0.1 to 0.3 eV. The shifts of metal–metal bonds in GaSe and InSe had the right sign and were 33% too small, but are too few for a test. No shift at a vacancy or a hydride was checked."], "members": [{"member": "cell 1, In 13 (5 O)", "r²SCAN": 0.1, "LAK": 0.08, "HSE06": 0.12}, {"member": "cell 1, In 18 (6 O)", "r²SCAN": -0.08, "LAK": -0.06, "HSE06": -0.1}, {"member": "cell 2, In 14 (5 O)", "r²SCAN": -0.21, "LAK": -0.22, "HSE06": -0.22}, {"member": "cell 2, In 15 (5 O)", "r²SCAN": -0.05, "LAK": -0.04, "HSE06": -0.05}, {"member": "cell 3, In 29 (5 O)", "r²SCAN": -0.16, "LAK": -0.15, "HSE06": -0.17}, {"member": "cell 3, In 3 (5 O)", "r²SCAN": -0.16, "LAK": -0.17, "HSE06": -0.15}, {"member": "cell 4, In 22 (6 O)", "r²SCAN": -0.22, "LAK": -0.23, "HSE06": -0.25}, {"member": "cell 4, In 28 (5 O)", "r²SCAN": 0.41, "LAK": 0.41, "HSE06": 0.43}, {"member": "cell 5, In 10 (6 O)", "r²SCAN": -0.39, "LAK": -0.41, "HSE06": -0.39}, {"member": "cell 5, In 16 (6 O)", "r²SCAN": 0.13, "LAK": 0.16, "HSE06": 0.14}, {"member": "cell 6, In 20 (5 O)", "r²SCAN": -0.1, "LAK": -0.13, "HSE06": -0.09}, {"member": "cell 6, In 34 (6 O)", "r²SCAN": 0.08, "LAK": 0.11, "HSE06": 0.08}], "agreement": {"margin": 0.05, "all methods": {"on_each_member's_sign": {"agree": 11, "disagree": 0, "too_close_to_tell": 1}, "on_each_pair's_order": {"agree": 53, "disagree": 0, "too_close_to_tell": 13}}, "LAK against r²SCAN": {"on_each_member's_sign": {"agree": 11, "disagree": 0, "too_close_to_tell": 1}, "on_each_pair's_order": {"agree": 54, "disagree": 0, "too_close_to_tell": 12}, "mean_difference": 0.0, "mean_absolute_difference_as_percent_of_the_mean_size": 9.6, "mean_absolute_difference_in_changes_between_members_as_percent_of_their_mean_size": 10.0}, "HSE06 against r²SCAN": {"on_each_member's_sign": {"agree": 11, "disagree": 0, "too_close_to_tell": 1}, "on_each_pair's_order": {"agree": 55, "disagree": 0, "too_close_to_tell": 11}, "mean_difference": 0.0, "mean_absolute_difference_as_percent_of_the_mean_size": 6.7, "mean_absolute_difference_in_changes_between_members_as_percent_of_their_mean_size": 7.5}}}, {"quantity": "the O 1s shift of an atom drawn at random, with the hole, in eV", "methods_and_checks": ["Plane-wave PAW DFT in VASP 6.6.1, with the potentials In_d, Ga_d_GW, Zn, O and H, at 450 eV, in a periodic amorphous cell of about 72 metal atoms, made self-consistent at the one k-point (¼, ¼, ¼). Each run begins with a rough one in PBEsol, which in a charged cell gives a BRMIX warning, as it starts from neutral atoms. Every run is a single point at a structure that r²SCAN relaxed in our DFT code, in a cell that a learned potential had quenched. r²SCAN and LAK are meta-GGAs, and HSE06 is a screened hybrid. A shift is a core electron's binding energy, as XPS sees it, less its element's mean in the perfect cell. An initial-state shift has no hole, and is that of the depth of r²SCAN's 1s level, for the metals too. A shift with the hole comes from the cost in total energy of taking an electron from one atom's O 1s, In 3d, Ga 2p or Zn 2p shell and out of the cell, while the valence electrons relax, without spin, and the atoms and the other core electrons are held. That cost less the 1s level's depth is set against its mean over eight O, or two atoms of that metal, drawn at random from the perfect cell, and the difference is added to the initial-state shift. So a cell's drawn atoms of one element have the same mean shift in every method, and the methods' agreement on the metals is partly by construction. The crystals were relaxed in r²SCAN in VASP, and then run likewise. In, Ga and Zn count as bonded to O within 2.65, 2.35 and 2.5 Å, and to H within 2.45, 2.2 and 2.25, and H to O within 1.3. An initial-state shift can have the wrong sign beside a defect: in our first 450 or so defects, r²SCAN's hole added 0.4 to 1.0 eV at a hydroxyl, and took 0.3 to 1.0 eV from a metal with trapped electrons, 0.2 ± 0.1 from a hydride's metal and 0.1 ± 0.2 from an O beside a vacancy. Beside a charged defect that was alone, with no free carriers, the shifts would be roughly 0.2 eV higher for each positive charge and lower for each negative one, which can be 100% of them, and that isn't added. The few drawn atoms leave the zero of the shifts with a hole unsure by about 0.04 eV, or 8% of a shift of 0.5 eV. In five defects' cells, a cutoff of 600 eV or four k-points moved r²SCAN's shifts by at most 0.01 eV, or 2% of their mean size. Between gases, such shifts were within about 5% of those of PySCF with all electrons, though each metal had only two or three gases. No larger cell was tried, and no second code has repeated a film. Against hydroxyls' measured O 1s shifts in eight crystalline hydroxides and oxyhydroxides, r²SCAN's were 14% (0.16 eV) off on average, mostly too small, which passes our bar of 25%. LAK's and HSE06's were 12% off. In amorphous InGaZnO₄, ZnGa₂O₄ and ZnAl₂O₄, seven separations of O 1s from a metal's line, less the same in that metal's own oxide, were 92% (0.23 eV) off in r²SCAN, which misses that bar, though the sources themselves scatter by 0.1 to 0.3 eV. The shifts of metal–metal bonds in GaSe and InSe had the right sign and were 33% too small, but are too few for a test. No shift at a vacancy or a hydride was checked."], "members": [{"member": "cell 1, O 141 (In2Zn2)", "r²SCAN": 0.14, "LAK": 0.13, "HSE06": 0.15}, {"member": "cell 1, O 143 (In2Zn2)", "r²SCAN": 0.41, "LAK": 0.41, "HSE06": 0.43}, {"member": "cell 1, O 159 (InZn3)", "r²SCAN": 0.14, "LAK": 0.11, "HSE06": 0.12}, {"member": "cell 1, O 165 (In3)", "r²SCAN": -0.6, "LAK": -0.6, "HSE06": -0.6}, {"member": "cell 1, O 167 (In3)", "r²SCAN": -0.57, "LAK": -0.53, "HSE06": -0.58}, {"member": "cell 1, O 72 (In2GaZn)", "r²SCAN": 0.6, "LAK": 0.62, "HSE06": 0.63}, {"member": "cell 1, O 88 (In3Zn)", "r²SCAN": -0.03, "LAK": -0.03, "HSE06": -0.02}, {"member": "cell 1, O 95 (In2Zn)", "r²SCAN": -0.88, "LAK": -0.89, "HSE06": -0.92}, {"member": "cell 2, O 101 (In2Zn2)", "r²SCAN": -0.11, "LAK": -0.13, "HSE06": -0.13}, {"member": "cell 2, O 104 (GaZn3)", "r²SCAN": 0.82, "LAK": 0.8, "HSE06": 0.81}, {"member": "cell 2, O 129 (In4)", "r²SCAN": -0.6, "LAK": -0.59, "HSE06": -0.59}, {"member": "cell 2, O 143 (In3Zn)", "r²SCAN": 0.07, "LAK": 0.05, "HSE06": 0.09}, {"member": "cell 2, O 158 (InGaZn2)", "r²SCAN": 0.45, "LAK": 0.48, "HSE06": 0.46}, {"member": "cell 2, O 74 (In3Zn)", "r²SCAN": -0.27, "LAK": -0.28, "HSE06": -0.28}, {"member": "cell 2, O 76 (InZn3)", "r²SCAN": -0.2, "LAK": -0.21, "HSE06": -0.22}, {"member": "cell 2, O 92 (In2Ga)", "r²SCAN": 0.29, "LAK": 0.34, "HSE06": 0.31}, {"member": "cell 3, O 110 (In2Zn2)", "r²SCAN": -0.14, "LAK": -0.17, "HSE06": -0.15}, {"member": "cell 3, O 118 (In2Zn2)", "r²SCAN": 0.18, "LAK": 0.18, "HSE06": 0.19}, {"member": "cell 3, O 134 (In2Zn2)", "r²SCAN": 0.27, "LAK": 0.28, "HSE06": 0.27}, {"member": "cell 3, O 160 (In2Ga)", "r²SCAN": -0.02, "LAK": 0.0, "HSE06": -0.01}, {"member": "cell 3, O 74 (InGaZn2)", "r²SCAN": -0.05, "LAK": -0.08, "HSE06": -0.07}, {"member": "cell 3, O 78 (In2Ga)", "r²SCAN": -0.17, "LAK": -0.15, "HSE06": -0.17}, {"member": "cell 3, O 84 (In2Zn2)", "r²SCAN": 0.09, "LAK": 0.08, "HSE06": 0.09}, {"member": "cell 3, O 88 (In3)", "r²SCAN": -0.56, "LAK": -0.54, "HSE06": -0.55}, {"member": "cell 4, O 119 (In3Zn)", "r²SCAN": 0.06, "LAK": 0.07, "HSE06": 0.05}, {"member": "cell 4, O 123 (In2GaZn)", "r²SCAN": 0.13, "LAK": 0.12, "HSE06": 0.14}, {"member": "cell 4, O 131 (In3Zn)", "r²SCAN": 0.05, "LAK": 0.02, "HSE06": 0.06}, {"member": "cell 4, O 149 (In2GaZn)", "r²SCAN": 0.14, "LAK": 0.15, "HSE06": 0.13}, {"member": "cell 4, O 154 (In2Zn)", "r²SCAN": -0.32, "LAK": -0.32, "HSE06": -0.33}, {"member": "cell 4, O 72 (In3Ga)", "r²SCAN": -0.21, "LAK": -0.21, "HSE06": -0.2}, {"member": "cell 4, O 80 (In2Zn)", "r²SCAN": -0.68, "LAK": -0.66, "HSE06": -0.69}, {"member": "cell 4, O 82 (In3)", "r²SCAN": -0.26, "LAK": -0.25, "HSE06": -0.24}, {"member": "cell 5, O 102 (InZn3)", "r²SCAN": -0.04, "LAK": -0.08, "HSE06": -0.08}, {"member": "cell 5, O 109 (In2Ga)", "r²SCAN": 0.26, "LAK": 0.31, "HSE06": 0.29}, {"member": "cell 5, O 136 (In2Zn)", "r²SCAN": -0.39, "LAK": -0.39, "HSE06": -0.4}, {"member": "cell 5, O 140 (In3Zn)", "r²SCAN": -0.23, "LAK": -0.24, "HSE06": -0.22}, {"member": "cell 5, O 149 (GaZn3)", "r²SCAN": 0.72, "LAK": 0.7, "HSE06": 0.73}, {"member": "cell 5, O 80 (In3Zn)", "r²SCAN": -0.19, "LAK": -0.19, "HSE06": -0.19}, {"member": "cell 5, O 85 (In2Zn)", "r²SCAN": -0.25, "LAK": -0.25, "HSE06": -0.26}, {"member": "cell 5, O 98 (In2Ga)", "r²SCAN": 0.18, "LAK": 0.2, "HSE06": 0.19}, {"member": "cell 6, O 107 (In2Ga)", "r²SCAN": 0.24, "LAK": 0.28, "HSE06": 0.26}, {"member": "cell 6, O 109 (In3Zn)", "r²SCAN": -0.39, "LAK": -0.42, "HSE06": -0.38}, {"member": "cell 6, O 127 (In2Zn2)", "r²SCAN": -0.06, "LAK": -0.07, "HSE06": -0.06}, {"member": "cell 6, O 138 (In3Ga)", "r²SCAN": 0.03, "LAK": 0.04, "HSE06": 0.05}, {"member": "cell 6, O 77 (InGaZn2)", "r²SCAN": 0.31, "LAK": 0.34, "HSE06": 0.3}, {"member": "cell 6, O 81 (InGa2Zn)", "r²SCAN": 0.02, "LAK": 0.01, "HSE06": 0.01}, {"member": "cell 6, O 86 (In2Zn2)", "r²SCAN": -0.19, "LAK": -0.2, "HSE06": -0.2}, {"member": "cell 6, O 91 (In2Zn2)", "r²SCAN": -0.24, "LAK": -0.27, "HSE06": -0.26}], "agreement": {"margin": 0.05, "all methods": {"on_each_member's_sign": {"agree": 39, "disagree": 0, "too_close_to_tell": 9}, "on_each_pair's_order": {"agree": 1007, "disagree": 0, "too_close_to_tell": 121}}, "LAK against r²SCAN": {"on_each_member's_sign": {"agree": 40, "disagree": 0, "too_close_to_tell": 8}, "on_each_pair's_order": {"agree": 1014, "disagree": 0, "too_close_to_tell": 114}, "mean_difference": 0.000417, "mean_absolute_difference_as_percent_of_the_mean_size": 6.2, "mean_absolute_difference_in_changes_between_members_as_percent_of_their_mean_size": 6.2}, "HSE06 against r²SCAN": {"on_each_member's_sign": {"agree": 40, "disagree": 0, "too_close_to_tell": 8}, "on_each_pair's_order": {"agree": 1016, "disagree": 0, "too_close_to_tell": 112}, "mean_difference": 0.000208, "mean_absolute_difference_as_percent_of_the_mean_size": 4.8, "mean_absolute_difference_in_changes_between_members_as_percent_of_their_mean_size": 4.5}}}, {"quantity": "the Zn 2p shift of an atom drawn at random, with the hole, in eV", "methods_and_checks": ["Plane-wave PAW DFT in VASP 6.6.1, with the potentials In_d, Ga_d_GW, Zn, O and H, at 450 eV, in a periodic amorphous cell of about 72 metal atoms, made self-consistent at the one k-point (¼, ¼, ¼). Each run begins with a rough one in PBEsol, which in a charged cell gives a BRMIX warning, as it starts from neutral atoms. Every run is a single point at a structure that r²SCAN relaxed in our DFT code, in a cell that a learned potential had quenched. r²SCAN and LAK are meta-GGAs, and HSE06 is a screened hybrid. A shift is a core electron's binding energy, as XPS sees it, less its element's mean in the perfect cell. An initial-state shift has no hole, and is that of the depth of r²SCAN's 1s level, for the metals too. A shift with the hole comes from the cost in total energy of taking an electron from one atom's O 1s, In 3d, Ga 2p or Zn 2p shell and out of the cell, while the valence electrons relax, without spin, and the atoms and the other core electrons are held. That cost less the 1s level's depth is set against its mean over eight O, or two atoms of that metal, drawn at random from the perfect cell, and the difference is added to the initial-state shift. So a cell's drawn atoms of one element have the same mean shift in every method, and the methods' agreement on the metals is partly by construction. The crystals were relaxed in r²SCAN in VASP, and then run likewise. In, Ga and Zn count as bonded to O within 2.65, 2.35 and 2.5 Å, and to H within 2.45, 2.2 and 2.25, and H to O within 1.3. An initial-state shift can have the wrong sign beside a defect: in our first 450 or so defects, r²SCAN's hole added 0.4 to 1.0 eV at a hydroxyl, and took 0.3 to 1.0 eV from a metal with trapped electrons, 0.2 ± 0.1 from a hydride's metal and 0.1 ± 0.2 from an O beside a vacancy. Beside a charged defect that was alone, with no free carriers, the shifts would be roughly 0.2 eV higher for each positive charge and lower for each negative one, which can be 100% of them, and that isn't added. The few drawn atoms leave the zero of the shifts with a hole unsure by about 0.04 eV, or 8% of a shift of 0.5 eV. In five defects' cells, a cutoff of 600 eV or four k-points moved r²SCAN's shifts by at most 0.01 eV, or 2% of their mean size. Between gases, such shifts were within about 5% of those of PySCF with all electrons, though each metal had only two or three gases. No larger cell was tried, and no second code has repeated a film. Against hydroxyls' measured O 1s shifts in eight crystalline hydroxides and oxyhydroxides, r²SCAN's were 14% (0.16 eV) off on average, mostly too small, which passes our bar of 25%. LAK's and HSE06's were 12% off. In amorphous InGaZnO₄, ZnGa₂O₄ and ZnAl₂O₄, seven separations of O 1s from a metal's line, less the same in that metal's own oxide, were 92% (0.23 eV) off in r²SCAN, which misses that bar, though the sources themselves scatter by 0.1 to 0.3 eV. The shifts of metal–metal bonds in GaSe and InSe had the right sign and were 33% too small, but are too few for a test. No shift at a vacancy or a hydride was checked."], "members": [{"member": "cell 1, Zn 49 (4 O)", "r²SCAN": 0.15, "LAK": 0.15, "HSE06": 0.18}, {"member": "cell 1, Zn 69 (4 O)", "r²SCAN": -0.39, "LAK": -0.39, "HSE06": -0.42}, {"member": "cell 2, Zn 64 (4 O)", "r²SCAN": -0.18, "LAK": -0.2, "HSE06": -0.18}, {"member": "cell 2, Zn 65 (5 O)", "r²SCAN": -0.27, "LAK": -0.24, "HSE06": -0.27}, {"member": "cell 3, Zn 59 (4 O)", "r²SCAN": -0.13, "LAK": -0.14, "HSE06": -0.14}, {"member": "cell 3, Zn 68 (4 O)", "r²SCAN": -0.06, "LAK": -0.05, "HSE06": -0.05}, {"member": "cell 4, Zn 60 (4 O)", "r²SCAN": -0.24, "LAK": -0.26, "HSE06": -0.25}, {"member": "cell 4, Zn 61 (4 O)", "r²SCAN": 0.57, "LAK": 0.58, "HSE06": 0.58}, {"member": "cell 5, Zn 48 (4 O)", "r²SCAN": -0.13, "LAK": -0.15, "HSE06": -0.13}, {"member": "cell 5, Zn 53 (5 O)", "r²SCAN": -0.14, "LAK": -0.12, "HSE06": -0.15}, {"member": "cell 6, Zn 50 (5 O)", "r²SCAN": 0.06, "LAK": 0.07, "HSE06": 0.06}, {"member": "cell 6, Zn 57 (4 O)", "r²SCAN": -0.02, "LAK": -0.03, "HSE06": -0.02}], "agreement": {"margin": 0.05, "all methods": {"on_each_member's_sign": {"agree": 10, "disagree": 0, "too_close_to_tell": 2}, "on_each_pair's_order": {"agree": 57, "disagree": 0, "too_close_to_tell": 9}}, "LAK against r²SCAN": {"on_each_member's_sign": {"agree": 10, "disagree": 0, "too_close_to_tell": 2}, "on_each_pair's_order": {"agree": 57, "disagree": 0, "too_close_to_tell": 9}, "mean_difference": 0.0, "mean_absolute_difference_as_percent_of_the_mean_size": 6.8, "mean_absolute_difference_in_changes_between_members_as_percent_of_their_mean_size": 7.3}, "HSE06 against r²SCAN": {"on_each_member's_sign": {"agree": 10, "disagree": 0, "too_close_to_tell": 2}, "on_each_pair's_order": {"agree": 58, "disagree": 0, "too_close_to_tell": 8}, "mean_difference": -0.000833, "mean_absolute_difference_as_percent_of_the_mean_size": 4.7, "mean_absolute_difference_in_changes_between_members_as_percent_of_their_mean_size": 5.9}}}]}